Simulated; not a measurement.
{"title": "A matched pair for the selective deposition of HfO₂: HfCp₂Cl₂, with SiMe₃(NMe₂) as the inhibitor, on W(110) and on Si₃N₄", "precursor": "HfCp₂Cl₂ [dichlorobis(cyclopentadienyl)hafnium]", "inhibitor": "SiMe₃(NMe₂) [(dimethylamino)trimethylsilane]", "co-reactant": "H₂O [water]", "series": ["Selective deposition: each precursor, after SiMe₃(NMe₂) [(dimethylamino)trimethylsilane], on two surfaces. The first is bare W(110), and the second is amorphous Si₃N₄ with 4.3 NH₂ and 4.3 NH per nm²", "Selective deposition: HfCp₂Cl₂ [dichlorobis(cyclopentadienyl)hafnium], after each inhibitor, on two surfaces. The first is bare W(110), and the second is amorphous Si₃N₄ with 4.3 NH₂ and 4.3 NH per nm²"], "method": "Plane-wave PAW DFT, on periodic slabs. Learned potentials quenched any glass and proposed the poses and paths, and r²SCAN+rVV10 refined the lowest, so it gives the structures, bond lengths and charges. The other functionals' energies are single points on those structures, with hybrids only where the slab has a gap. A lower pose or path may exist, and only a few sorts of first reaction were searched. On a layer those were up to three sorts at what is left of the surface, and one attack on the inhibitor.", "known_errors": "Such calculations failed our test of whether they predict a measured selectivity. A kinetic rule, which we fixed beforehand, turned their energies into a call of growth on one surface, on the other, or with no selectivity. It was right for 22 of 50 published cases (44%), where always saying “no selectivity” is right for 25. Of the 25 selective cases it got 6 and had 3 backwards, and it called 9 of the other 25 selective. Where all the functionals agreed it was right for 19 of 38. On 24 further cases it got 11, as does that same guess. This tests the slabs, the energies and that rule together, and says nothing of any one energy's accuracy. The simpler comparisons of rates that are given here weren't tested themselves, and neither they nor the methods' agreement should be read as a forecast of whether or where a film grows. Each surface is one small, ideal patch, which is taken to stay as it is. A rate is that of the most reactive site that was found, however scarce, so a face with few such sites can seem as reactive as one with many. Steps, grain boundaries, dirt, later reactions, the precursor's decomposition in the gas and the growth of nuclei are left out, so a ratio of first steps' rates isn't a film's selectivity. This method's transition states missed our check against measurements: r²SCAN+rVV10 put 18 of 19, mostly of small molecules on silicon and metals, lower against the gas than experiments do, and was off by 0.38 eV on average (76% of their mean size, or 3.7 decades in a rate at 250 °C), and rev-vdW-DF2 by 0.30 eV (59%). A second check judged r²SCAN+rVV10's mean errors by pass marks that we fixed beforehand. Its measurements are mostly of small molecules, and its desorptions mostly of weakly bound ones, near 200 K. The 55 free-energy barriers to desorption from metals were 22% off, mostly too high, which passes, but is no better than guessing one value for all (rev-vdW-DF2 was 30% off, mostly too low, and misses). Without Au and Ag r²SCAN+rVV10's error is 32%, which would miss. The 31 on bare oxides and graphite were 18% off, which passes (rev-vdW-DF2 was 29% off, and misses). The 20 prefactors of desorption were 1.5 decades off, mostly too high, which only just passes, but is no better than guessing one value for all. The 16 free-energy barriers to a first reaction on metals were 26% off, mostly too low, which misses (rev-vdW-DF2 was 26% off, mostly too low, and misses). The 14 free-energy barriers to a layer's decomposition on metals were 51% off, mostly too high, which misses, and is no better than guessing one value for all (rev-vdW-DF2 was 50% off, and misses). The worst was four times too high, in a perfect layer that left its fragments no free site, and 3 more layers gave no value. The 10 chances that a precursor reacts at a collision were 4.2 decades off, too high in 8, which misses, and is no better than guessing one value for all (rev-vdW-DF2 was 4.0 decades off, too high in 8, and misses). About half of those references are our estimates from the dose that saturates a face, whereas the calculation is for its best site. The 12 chances that H₂ or CH₄ reacts at a collision with a metal were 1.6 decades off, too high in 12, which passes (rev-vdW-DF2 was 1.0 decades off, too high in 10, and passes). The 43 full layers' densities were 27% off, which misses. On metals the outcome was right for 42 of 43 molecules that react on heating, and 18 of 27 that leave whole, which misses. Another 5 of its slowest cases hadn't ended. No rate was checked for a precursor of Mo, Ru or Hf, on a native oxide, or for any precursor on a layer. The Si₃N₄ slab isn't in its lowest form. The values here count from the slab as it was prepared, unless they say otherwise.", "definitions": "Energies are electronic ones, in eV, with no zero-point term. A binding energy, a top and a reaction energy count from the surface and the molecule apart, and are negative where they lie lower. A reaction's top is its highest saddle, or what stands in for one, and its products may lie higher still. Its barrier is that top above the whole molecule's bound state, as it's given. No barrier was searched between that state and the gas or a path's start, so the desorption barrier is taken as the binding's size. A reaction's values are those of the site where its path was followed, and its product may lie lower at another. A table of the fastest reaction's rates takes each method's own fastest at each temperature. But on a layer each reaction's way in from the gas was followed too, and gives the top where it's the harder step. A layer's loss counts from the intact layer, with any co-reactant apart. It's that of one of the better-held molecules, so a weaker one may go sooner, and the last ones later. A method that has no value for it is given r²SCAN+rVV10's in the fates. Those and the uptakes are a freshly dosed layer's, before any co-reactant. A star marks what is bound to the surface, and ·H a molecule or ligand that has taken up a hydrogen.", "rates": {"about": "Rates are by transition-state theory, from each named method's energies on r²SCAN+rVV10's structures, with a value for each temperature. The spread is the range of the methods' logarithms. rev-vdW-DF2 and optB88-vdW are close kin, so their agreement shows little. Gases are ideal, with their translation, rigid rotation, symmetry number and spin. Calculated vibrations are r²SCAN+rVV10's harmonic ones, of the whole molecule and of the surface's light atoms that it engages. A small imaginary one counts as real, and any under 50 cm⁻¹ is raised to that. Estimated vibrations come from a rule of ours, which turns a gas's rigid motions into soft vibrations and is fitted to calculated ones, so their prefactors are only typical ones. On 919 calculated states, most of them outside that fit, it misses the free energy's thermal part by 12% on average (about 13-fold in a rate at 280 °C), and by far more with bulky ligands, so it's shifted to match a like calculated state where there is one. For a bulky precursor that is bonded or reacting on an insulator's layer, that shift instead comes from fits of ours to how tightly its structure is held, made on about 4,000 calculated states. With each face left out in turn, they miss those states' thermal part by 5% on average (about threefold in a rate at 250 °C). They're less sure in the most crowded states, and at a top that is no saddle. On a conductor's layer the same fits are used, and are less sure, since they were made on insulators. They're corrected there by half of their mean miss on the clean face, for that precursor or else for others. Every site is taken to cover 0.2 nm², to match the calculated one, to ignore its neighbours and to trap each molecule that strikes it while it's empty. Desorption follows from that by detailed balance. “At once” marks a constant over kT/h, about 10¹³ s⁻¹, where this theory fails and no spread is given. A reaction's rate is how fast an unreacted site is converted for good, if that were its only reaction. A product can fall back until its by-product leaves, or until a further step uses it up, which is assumed to take a second. Only the time that a site spends unreacted is counted, so a rate can exceed that step's. A reaction with no barrier, whose product lies below the bound molecule, is taken straight from the gas, with no wait as that molecule, so its rate is an upper limit. A layer's group that leaves as a molecule counts as lost only once it's in the gas. An H atom that splits off an arriving molecule on a metal is assumed not to return. The rate includes the wait for a molecule, so it can't exceed the collisions, and methods that all reach that limit may still differ on the barrier. Tunnelling, other conformers and a weakly bound molecule's free gliding are left out, so the spread isn't the whole error. These are single steps on an ideal face, and not rates of growth.", "celsius": [150, 250, 350], "pressures_Pa": {"precursor": 10, "inhibitor": 100, "co-reactant": 100}}, "surfaces": {"W(110)": {"is": "bare W(110)", "work_function_eV": {"r²SCAN+rVV10": 4.99}}, "Si₃N₄": {"is": "amorphous Si₃N₄ with 4.3 NH₂ and 4.3 NH per nm²", "note": "This is one patch of 1.2 nm² of one glass, whose sites differ from each other and from other patches'. Its top has tetrahedra that share an edge, which may be unusually reactive.", "its_form_here": "These are the values of another form of the surface, 0.02 eV below the prepared one in r²SCAN+rVV10, to which it relaxed once a molecule was taken off.", "slab's_band_edges_from_the_vacuum_eV": {"r²SCAN+rVV10": {"highest_filled": -4.76, "lowest_empty": -0.85}, "HSE06-D3(BJ)": {"highest_filled": -5.39, "lowest_empty": -0.79}}}}, "precursor_on_the_clean_surfaces": {"W(110)": {"cell": "1.13 nm², 64 atoms before the gas, 3×3 k-points and 510 eV", "doubts": ["Some of these results are doubtful; see the notes after them."], "whole_molecule": {"held_by": "4 bonds between its C and the face's W, 4 bonds between its Cl and the face's W, 3 bonds between its Hf and the face's W and 1 bond between its H and the face's W", "shortest_distances_Å": {"its C to the face's W": 2.22, "its Cl to the face's W": 2.51, "its Hf to the face's W": 3.09}, "its_most_stretched_bond": "Hf–C, by 23%", "bader_charge_of_the_bound_molecule_e": -1.36, "binding_energy_eV": {"r²SCAN+rVV10": -2.34, "rev-vdW-DF2": -1.89, "optB88-vdW": -1.59, "spread": "0.75 eV (32%)"}, "vibrations": "calculated", "desorption": {"log10_prefactor_per_second_at_250_C": 18.8, "log10_rate_constant_per_second": {"r²SCAN+rVV10": [-10.9, -5.2, -1.4], "rev-vdW-DF2": [-5.5, -0.9, 2.3], "optB88-vdW": [-2.0, 2.0, 4.7], "spread": [8.9, 7.2, 6.1]}}}, "fastest_reaction_by_r²SCAN+rVV10_at_250_C": {"equation": "HfCp₂Cl₂ → Hf(C₅H₅)₂Cl* + Cl*", "doubts": ["Some of these results are doubtful; see the notes after them."], "sort": "scission of its Hf–Cl bond", "bader_charge_of_the_gas's_atoms_at_its_end_e": -0.89, "reaction_energy_eV": {"r²SCAN+rVV10": -2.8, "rev-vdW-DF2": -2.36, "optB88-vdW": -2.14, "spread": "0.66 eV (24%)"}, "vibrations": "calculated", "notes_on_the_results": {"doubts": ["No barrier was found on the path to its product, so its rate is an upper limit.", "Its reaction energy is that of a lower form of the product, to which no way was calculated."]}}, "other_reactions": [{"equation": "HfCp₂Cl₂ → HfC₁₀H₈Cl* + H* + H* + Cl*, in which further bonds part too", "doubts": ["Some of these results are doubtful; see the notes after them."], "r²SCAN+rVV10": {"reaction_energy_eV": -6.07}, "notes_on_the_results": {"doubts": ["One of its bonds parts where no saddle was located, so its saddle is that of another stage.", "Its saddle is very loose, or another motion's.", "Bonds other than its own changed too, and the energies include that.", "Its reaction energy is that of a lower form of the product, to which no way was calculated."]}}], "notes_on_the_results": {"doubts": ["The bound molecule has a bond far longer than in the gas (Hf–C, by 23%), so it's only loosely called whole."]}}, "Si₃N₄": {"cell": "1.16 nm², 105 atoms before the gas, 1×1 k-points and 510 eV", "whole_molecule": {"held_by": "no bond or hydrogen bond, going by distances", "shortest_distances_Å": {"its C to the face's H": 2.35}, "bader_charge_of_the_bound_molecule_e": -0.03, "binding_energy_eV": {"r²SCAN+rVV10": -0.97, "rev-vdW-DF2": -0.85, "optB88-vdW": -1.08, "HSE06-D3(BJ)": -1.12, "ωB97M-V": -1.09, "spread": "0.27 eV (28%)"}, "vibrations": "calculated", "desorption": {"log10_prefactor_per_second_at_250_C": 17.8, "log10_rate_constant_per_second": {"r²SCAN+rVV10": [7.6, 9.6, 10.9], "rev-vdW-DF2": [9.0, 10.7, 11.8], "optB88-vdW": [6.2, 8.4, 9.9], "HSE06-D3(BJ)": [5.7, 8.1, 9.6], "ωB97M-V": [6.2, 8.4, 9.9], "spread": [3.3, 2.6, 2.2]}}}, "fastest_reaction_by_r²SCAN+rVV10_at_250_C": {"equation": "N–H* + HfCp₂Cl₂ → N–Hf(C₅H₅)₂Cl* + HCl", "sort": "exchange of its Cl with the face's N–H", "lengths_at_its_top_Å": {"N–H, parting": 1.49, "Hf–Cl, parting": 2.65, "Hf–N, forming": 2.22}, "reaction_energy_with_the_by_product_in_the_gas_eV": {"r²SCAN+rVV10": 0.54, "rev-vdW-DF2": 0.53, "optB88-vdW": 0.36, "HSE06-D3(BJ)": 0.37, "ωB97M-V": 0.43, "spread": "0.18 eV (33%)"}, "vibrations": "calculated", "log10_prefactor_per_second_at_250_C": 11.5, "notes_on_the_results": {"doubts": ["At its path's end the HCl has given its proton to another atom, so its desorption energy includes its forming again."]}}, "other_reactions": [{"equation": "N–H* + HfCp₂Cl₂ → N–Hf(C₅H₅)Cl₂* + CpH", "doubts": ["Some of these results are doubtful; see the notes after them."], "r²SCAN+rVV10": {"reaction_energy_with_the_by_product_in_the_gas_eV": 0.75, "the_same_with_the_product_settled_to_a_lower_form_which_the_rates_do_not_use_eV": 0.08}, "notes_on_the_results": {"doubts": ["A stretch of its way has no located saddle, and a higher one may lie there."]}}]}}, "inhibitor_on_the_clean_surfaces": {"W(110)": {"cell": "1.13 nm², 64 atoms before the gas, 3×3 k-points and 510 eV", "whole_molecule": {"held_by": "1 bond between its N and the face's W", "shortest_distances_Å": {"its N to the face's W": 2.41}, "its_most_stretched_bond": "Si–N, by 6%", "bader_charge_of_the_bound_molecule_e": -0.08, "binding_energy_eV": {"r²SCAN+rVV10": -1.38, "rev-vdW-DF2": -1.11, "optB88-vdW": -1.14, "spread": "0.27 eV (20%)"}, "vibrations": "calculated", "desorption": {"log10_prefactor_per_second_at_250_C": 19.1, "log10_rate_constant_per_second": {"r²SCAN+rVV10": [3.1, 6.2, 8.3], "rev-vdW-DF2": [6.4, 8.8, 10.5], "optB88-vdW": [6.1, 8.6, 10.2], "spread": [3.3, 2.6, 2.2]}}}, "fastest_reaction_by_r²SCAN+rVV10_at_250_C": {"equation": "SiMe₃(NMe₂) → C₅H₁₄NSi* + H*, by C–H scission", "doubts": ["Some of these results are doubtful; see the notes after them."], "sort": "scission of one of its C–H bonds", "lengths_at_its_top_Å": {"C–H, parting": 1.39}, "bader_charge_of_the_gas's_atoms_at_its_end_e": -1.13, "reaction_energy_eV": {"r²SCAN+rVV10": -2.61, "rev-vdW-DF2": -2.16, "optB88-vdW": -2.03, "spread": "0.58 eV (22%)"}, "vibrations": "calculated", "log10_prefactor_per_second_at_250_C": 12.1, "notes_on_the_results": {"doubts": ["Its reaction energy is that of a lower form of the product, to which no way was calculated."]}}, "other_reactions": [{"equation": "SiMe₃(NMe₂) → SiMe₃* + NMe₂*", "doubts": ["Some of these results are doubtful; see the notes after them."], "r²SCAN+rVV10": {"reaction_energy_eV": -2.57}, "notes_on_the_results": {"doubts": ["No path was found.", "On its path the molecule comes near its periodic image, so the values include that contact."]}}]}, "Si₃N₄": {"cell": "1.16 nm², 105 atoms before the gas, 1×1 k-points and 510 eV", "whole_molecule": {"held_by": "1 hydrogen bond between its N and the face's H", "shortest_distances_Å": {"its N to the face's H": 2.12}, "bader_charge_of_the_bound_molecule_e": 0.01, "binding_energy_eV": {"r²SCAN+rVV10": -0.71, "rev-vdW-DF2": -0.63, "optB88-vdW": -0.85, "HSE06-D3(BJ)": -0.76, "ωB97M-V": -0.79, "spread": "0.22 eV (31%)"}, "vibrations": "calculated", "desorption": {"log10_prefactor_per_second_at_250_C": 17.7, "log10_rate_constant_per_second": {"r²SCAN+rVV10": [10.6, 12.0, 12.9], "rev-vdW-DF2": [11.5, 12.8, "at once"], "optB88-vdW": [9.0, 10.7, 11.8], "HSE06-D3(BJ)": [10.0, 11.5, 12.5], "ωB97M-V": [9.7, 11.3, 12.3], "spread": [2.5, 2.1, null]}}}, "fastest_reaction_by_r²SCAN+rVV10_at_250_C": {"equation": "N–H* + SiMe₃(NMe₂) → N–SiMe₃* + HNMe₂", "sort": "exchange of its NMe₂ with the face's N–H", "lengths_at_its_top_Å": {"N–H, parting": 1.58, "H–N, forming": 1.1, "Si–N, forming": 2.41}, "reaction_energy_with_the_by_product_in_the_gas_eV": {"r²SCAN+rVV10": -0.42, "rev-vdW-DF2": -0.34, "optB88-vdW": -0.43, "HSE06-D3(BJ)": -0.54, "ωB97M-V": -0.44, "spread": "0.20 eV (48%)"}, "desorption_barrier_of_the_by_product_eV": {"r²SCAN+rVV10": 0.5, "rev-vdW-DF2": 0.45, "optB88-vdW": 0.59, "HSE06-D3(BJ)": 0.53, "ωB97M-V": 0.55, "spread": "0.14 eV (28%)"}, "vibrations": "calculated", "log10_prefactor_per_second_at_250_C": 11.4}}}, "inhibitor_layers": {"W(110)": {"form": "a layer of SiC₅H₁₄N from SiMe₃(NMe₂), held by C–W and N–W bonds (SiMe₃(NMe₂) → SiC₅H₁₄N* + ½ H₂)", "molecules_in_the_cell": 3, "molecules_per_nm2": 2.0, "height_Å": 5.4, "bonds_to_the_face": {"Si–W": {"for_each_molecule": 0.3, "mean_Å": 3.18}, "C–W": {"for_each_molecule": 2.3, "mean_Å": 2.36}, "N–W": {"for_each_molecule": 1.0, "mean_Å": 2.4}}, "share_of_the_face_hidden_from_above": 0.84, "widest_opening_from_above_Å": 1.4, "widest_opening_with_one_missing_Å": 7.0, "energy_of_adding_the_first_eV": {"r²SCAN+rVV10": -1.63, "rev-vdW-DF2": -1.39, "optB88-vdW": -1.34, "spread": "0.29 eV (18%)"}, "loss_by_heat": {"equation": "C₅H₁₄NSi* → CH₂* + C₄H₁₂NSi*", "doubts": ["Only the scission of one of each molecule's Si–C bonds was searched. Its other bonds may part far sooner.", "Some of these results are doubtful; see the notes after them."], "reaction_energy_eV": {"r²SCAN+rVV10": -0.3, "rev-vdW-DF2": -0.24, "optB88-vdW": -0.12, "spread": "0.18 eV (60%)"}, "vibrations": "calculated and estimated", "log10_rate_of_crossing_its_top_per_molecule_per_second": {"r²SCAN+rVV10": [10.7, 11.0, 11.3], "rev-vdW-DF2": [10.5, 10.9, 11.1], "optB88-vdW": [9.7, 10.2, 10.6], "spread": [1.0, 0.8, 0.7]}, "notes_on_the_results": {"doubts": ["By r²SCAN+rVV10 at 250 °C its product mostly falls back, so its rate of crossing is an upper limit on its decomposing by this path.", "In C₅H₁₄NSi* → CH₂* + C₄H₁₂NSi* nothing was followed to the gas. Its products lie where the path ended, which may be far above their lowest places. So the molecule may decompose nearly as fast as it crosses that top."]}}, "loss_by_H₂O": {"equation": "C₅H₁₄NSi* + H₂O → SiMe₃(NMe₂) + OH*", "doubts": ["Some of these results are doubtful; see the notes after them."], "reaction_energy_with_the_by_product_in_the_gas_eV": {"r²SCAN+rVV10": 0.43, "rev-vdW-DF2": 0.32, "optB88-vdW": 0.3, "spread": "0.13 eV (30%)"}, "the_same_with_the_product_settled_to_a_lower_form_which_the_rates_do_not_use_eV": {"r²SCAN+rVV10": 0.1, "rev-vdW-DF2": 0.02, "optB88-vdW": 0.02, "spread": "0.08 eV (80%)"}, "vibrations": "calculated", "log10_rate_per_molecule_per_second": {"r²SCAN+rVV10": [-1.4, -0.8, -0.4], "rev-vdW-DF2": [-1.6, -1.0, -0.5], "optB88-vdW": [-0.6, -0.1, 0.2], "spread": [1.0, 0.9, 0.7]}, "notes_on_the_results": {"doubts": ["The layer is crowded, in that its weakest molecule gains 0.3 eV less than a lone one in r²SCAN+rVV10. Any one molecule's loss can relieve that, so a fast loss may only thin the layer."]}}}, "Si₃N₄": {"no_layer": "No layer was built, since by r²SCAN+rVV10 the whole molecule leaves within a second even at 100 °C, and no reaction that was found would leave a lasting product within an hour at 1 kPa and up to 400 °C."}}, "precursor_on_a_full_layer": {"W(110)": {"note": "These take the layer as given, though r²SCAN+rVV10 doesn't show it to stay at 150 or 250 or 350 °C.", "cell": "1.48 nm², with 147 atoms in the slab and its layer, 2×2 k-points and a cutoff of 510 eV", "whole_molecule": {"held_by": "no bond or hydrogen bond, going by distances", "shortest_distances_Å": {"its Cl to an inhibitor's H": 2.83}, "height_of_its_Hf_above_the_undisturbed_layer's_highest_heavy_atom_Å": 2.2, "bader_charge_of_the_bound_molecule_e": -0.02, "binding_energy_eV": {"r²SCAN+rVV10": -0.56, "rev-vdW-DF2": -0.5, "optB88-vdW": -0.76, "spread": "0.26 eV (46%)"}, "vibrations": "estimated", "desorption": {"log10_rate_constant_per_second": {"r²SCAN+rVV10": [12.3, "at once", "at once"], "rev-vdW-DF2": ["at once", "at once", "at once"], "optB88-vdW": [9.9, 11.4, 12.4]}}}, "other_reactions": [{"equation": "HfCp₂Cl₂ → Hf(C₅H₅)₂Cl* + Cl*", "doubts": ["Some of these results are doubtful; see the notes after them."], "r²SCAN+rVV10": {"reaction_energy_eV": -0.13}, "notes_on_the_results": {"doubts": ["At 250 °C its product mostly falls back.", "Its product has a HfC₁₀H₁₀Cl with no bond to the face or the layer. Whether that would stay wasn't calculated.", "The search moved inhibitors by up to 2.6 Å across the face, and the energies include that. No barrier to those moves was calculated, so the layer may block more than this shows.", "The single point of the reaction's top lies 0.15 eV below the run that made its structure, so the two are probably in different electronic states."]}}, {"equation": "[C₅H₁₄NSi]* + HfCp₂Cl₂ → Cl* + [C₅H₁₄NSi]Hf(C₅H₅)₂Cl*, where the inhibitor's group is in square brackets", "r²SCAN+rVV10": {"reaction_energy_eV": 0.21}, "notes_on_the_results": {"doubts": ["At 250 °C its product mostly falls back."]}}]}}, "precursor_on_a_layer_with_one_molecule_missing": {"W(110)": {"note": "These take the layer as given, though r²SCAN+rVV10 doesn't show it to stay at 150 or 250 or 350 °C.", "cell": "1.48 nm², with 126 atoms in the slab and its layer, 2×2 k-points and a cutoff of 510 eV", "not_searched": ["No further reaction was searched, since in the learned potential the precursor reacts freely with the face itself."], "whole_molecule": {"held_by": "bonding of its Cl to the face's W and bonding of its Hf to the face's W", "shortest_distances_Å": {"its Cl to the face's W": 2.52}, "height_of_its_Hf_above_the_undisturbed_layer's_highest_heavy_atom_Å": -1.6, "bader_charge_of_the_bound_molecule_e": -0.51, "binding_energy_eV": {"r²SCAN+rVV10": -1.88, "rev-vdW-DF2": -1.59, "optB88-vdW": -1.7, "spread": "0.29 eV (15%)"}, "vibrations": "estimated", "desorption": {"log10_prefactor_per_second_at_250_C": 18.9, "log10_rate_constant_per_second": {"r²SCAN+rVV10": [-3.1, 1.2, 4.0], "rev-vdW-DF2": [0.4, 3.9, 6.3], "optB88-vdW": [-0.9, 2.9, 5.4], "spread": [3.5, 2.7, 2.3]}}}, "fastest_reaction_by_r²SCAN+rVV10_at_250_C": {"equation": "HfCp₂Cl₂ → Hf(C₅H₅)₂Cl* + Cl*", "doubts": ["Some of these results are doubtful; see the notes after them."], "sort": "scission of its Hf–Cl bond", "reaction_energy_eV": {"r²SCAN+rVV10": -2.15, "rev-vdW-DF2": -1.8, "optB88-vdW": -1.72, "spread": "0.43 eV (20%)"}, "vibrations": "estimated", "notes_on_the_results": {"doubts": ["No barrier was found on the path to its product, so its rate is an upper limit.", "That nothing hinders its way from the gas is the learned potential's finding alone."]}}}}, "comparison": {"about": "These are calculated steps on ideal slabs, and no forecast of whether or where a film grows, even where the methods agree. A rule that we built on such steps called 22 of 50 published cases of selective deposition rightly (44%), where always saying “no selectivity” gets 25. What follows comes from the same states as the rates above. The precursor's uptake is how often an empty site gains it for at least a second. Where the bound molecule stays that long, every collision is assumed to count, less any that a calculated saddle before that state turns back. Otherwise it's the collisions times the chance of its likeliest reaction that leaves its central atom there. It has a range where a product can fall back or carry that atom off, or where the whole molecule, if it ignored its neighbours, would fill most sites but leaves within a second, as the further step that uses that state up takes a second or no time. Where r²SCAN+rVV10 has a by-product leave within that second, its calculated exit is the further step, and gives no range. By our own criterion the inhibitor stays where a lone molecule takes the layer's form within 100 s at 100 Pa, and then can't return to the gas within a second. A form that loses an H to a metal, or an acidic one to a bare metallic nitride's N or a metal's adsorbed O (whose hop to the metal is assumed), stays instead unless it's over 0.2 eV uphill in free energy, with that H adsorbed or gone as H₂ at 0.1 Pa, and always where we lack the H's energy. The layer is then taken to be complete, unless heat removes one of its molecules, or takes one over the top of a scission on a metal (other than a β hydrogen's), within a second, which may only thin it, and the precursor then has no rate. Nor has it where a form that wouldn't last crosses such a top, or loses one of two fragments other than H, sooner than it returns to the gas. Otherwise, where no form stays the surface is taken to be clean, though a few molecules may still break there, and where only another form does, whose layer wasn't calculated, the precursor has no rate. A layer is full by our own cut-off on what a further molecule gains, and a missing molecule's site is as it was before the inhibitor came. Further bonds, cross-links and reactions of a molecule's leftover ligands are left out, and only a few sorts of loss were searched. A form that has given off a by-product is assumed not to return, though on a hydroxylated oxide it might, by taking a neighbouring OH's proton.", "the_inhibitor's_fate": {"W(110)": {"note": "These leave out a possible way of decomposing, which wasn't searched.", "r²SCAN+rVV10": ["thins or decomposes", "thins or decomposes", "thins or decomposes"], "rev-vdW-DF2": ["thins or decomposes", "thins or decomposes", "thins or decomposes"], "optB88-vdW": ["thins or decomposes", "thins or decomposes", "thins or decomposes"]}, "Si₃N₄": {"r²SCAN+rVV10": ["reacts too slowly to stay", "reacts too slowly to stay", "reacts too slowly to stay"], "rev-vdW-DF2": ["reacts too slowly to stay", "reacts too slowly to stay", "reacts too slowly to stay"], "optB88-vdW": ["reacts too slowly to stay", "reacts too slowly to stay", "reacts too slowly to stay"], "HSE06-D3(BJ)": ["reacts too slowly to stay", "reacts too slowly to stay", "reacts too slowly to stay"], "ωB97M-V": ["reacts too slowly to stay", "reacts too slowly to stay", "reacts too slowly to stay"]}}, "log10_of_the_precursor's_uptake_on_W(110)_over_that_on_Si₃N₄": {"without the inhibitor": {"r²SCAN+rVV10": [7.2, 6.7], "rev-vdW-DF2": [8.1, 7.3, 7.0], "optB88-vdW": [6.1, 5.6, 5.6]}}, "at_250_C": {"the inhibitor": "By r²SCAN+rVV10, on W(110) the inhibitor thins or decomposes, and on Si₃N₄ it reacts too slowly to stay. On W(110) heat breaks up a better-held molecule of the layer in very roughly 10^-11 s (C₅H₁₄NSi* → CH₂* + C₄H₁₂NSi*, -0.3 eV), though its fragments may rejoin. What that leaves can differ from the calculated gap. On W(110) H₂O removes a better-held molecule of the layer in about 10^1 s (C₅H₁₄NSi* + H₂O → SiMe₃(NMe₂) + OH*, +0.4 eV), which may only thin it, as it's crowded. What that leaves can differ from the calculated gap.", "without the inhibitor": "By r²SCAN+rVV10, on W(110) the precursor binds by 2.3 eV and stays, and is assumed to be taken up at every collision, which is an upper limit, as any barrier on its way in is left out. On W(110) its bound state already has a bond far longer than in the gas, and so is partly reacted. On Si₃N₄ the precursor is taken up by reacting (N–H* + HfCp₂Cl₂ → N–Hf(C₅H₅)₂Cl* + HCl), at about 10^-3 s⁻¹. Its calculated uptake is at least tenfold faster on W(110) by all 3 methods."}}, "run_times": {"about": "Measured hours of all the calculations that this pair draws on, most of which other records share. A card is a GPU.", "programs": ["dft", "dft", "PET-MAD-S 1.6.0", "simple-dftd3 1.7"], "r²SCAN+rVV10": {"core_hours": 1405.02, "card_hours": 0.4}, "rev-vdW-DF2": {"core_hours": 128.16}, "optB88-vdW": {"core_hours": 123.5}, "HSE06-D3(BJ)": {"core_hours": 0.15, "card_hours": 0.08}, "ωB97M-V": {"core_hours": 0.4, "card_hours": 0.16}, "searches, and other runs": {"core_hours": 401.2, "card_hours": 0.22}}}